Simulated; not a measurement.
{"formula": "Ba5Nb4O15", "space_group": "P-3m1", "property": "band gap under pressure", "method": {"name": "r²SCAN, from cells of slightly less and more volume with the shape and atoms relaxed, at 0 K", "program": "dft", "known_error": "In our tests of r²SCAN on nine mostly stiff crystals without moments, the gap's dE/d ln V was on average 1.0 eV from the measured one and its dE/dP 7 meV per GPa, though a soft crystal's error per GPa can be many times that."}, "notes": ["The remaining notes are on the crystal's structure and ground state.", "In a wide-gap oxide of Ti, V, Nb, Ta, Mo or W, the gap in r²SCAN is typically 0 to 15% below the measured edge of absorption, by our tests."], "caution": "Some of these results are doubtful; see the notes after them.", "structure": {"cell": {"a": 5.811, "c": 11.821}, "sites": [["Ba", "1a", 0, 0, 0], ["Ba", "2d", "1/3", "2/3", 0.2083], ["Ba", "2d", "1/3", "2/3", 0.5708], ["Nb", "2c", 0, 0, 0.317], ["Nb", "2d", "1/3", "2/3", 0.8948], ["O", "3e", 0.5, 0, 0], ["O", "6i", 0.1634, 0.8366, 0.3871], ["O", "6i", 0.1696, 0.8304, 0.8082]], "relaxed_in": "r²SCAN", "starting_structure": "a measured one from the Crystallography Open Database"}, "values": {"gap_slope_with_pressure_meV_per_GPa": null, "gap_slope_with_log_volume_eV": null, "least_direct_gap_slope_with_log_volume_eV": null, "hydrostatic_bulk_modulus_GPa": 121}, "ground_state": {"method": "r²SCAN", "program": "dft", "energy_above_hull_meV_per_atom": 0, "band_gap_eV": 3.21, "magnetic_order": "none"}, "notes_on_the_results": {"notes": ["With 2% less and more volume (steps of 0.02 in ln V), and the shape and atoms relaxed, the pressure changes by +2.54 and −2.31 GPa, which is a bulk modulus of 121 GPa. Each 1% of volume changes a by 0.29% and c by 0.43%.", "The r²SCAN gap changes by +3 meV when squeezed and by −12 meV when stretched. Those make no single slope. The squeezed side alone gives a dE/d ln V of −0.13 eV and the stretched side −0.62, and neither counts as a result.", "The least direct gap changes by +13 meV when squeezed and by −27 meV when stretched. Those make no single slope. The squeezed side alone gives a dE/d ln V of −0.67 eV and the stretched side −1.33, and neither counts as a result."]}, "run_times": {"this_property": ["r²SCAN relaxation in a fixed cell, 5 runs (24 atoms, 196 k-points): from 20 s (4 steps) to 99 s (8 steps) on 16 vCPUs, summing to 3.6 min.", "r²SCAN single point with band energies, 3 runs (24 atoms, 36 k-points, bands at 43 k-points): 6 to 7 s each on 16 vCPUs (AMD EPYC), summing to 20 s.", "Together these used 62 vCPU-minutes."]}}